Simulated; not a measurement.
{"formula": "MgCdSe2", "space_group": "P-4m2", "property": "piezoelectric response", "method": {"name": "r²SCAN+rVV10, from the Berry phases and stresses of strained cells, the Born charges and the vibrations at Γ, at 0 K, with the response to a field in r²SCAN", "program": "dft", "known_error": "In our tests of r²SCAN on three crystals like wurtzite, d₃₃ was 2 to 20% from the measured one, and a soft crystal's coefficients, or those whose electrons' and atoms' parts largely cancel, can be much further off."}, "notes": ["The coefficients are the independent ones of one domain, in Voigt's notation, with x along a and y in the plane of a and b. e is for a held strain, and d for a free crystal.", "The remaining notes are on the crystal's structure and ground state.", "The gap in r²SCAN+rVV10 is typically 20 to 30% too narrow, by our tests."], "structure": {"cell": {"a": 4.259, "c": 5.991}, "sites": [["Mg", "1a", 0, 0, 0], ["Cd", "1c", 0.5, 0.5, 0.5], ["Se", "2g", 0, 0.5, 0.2388]], "relaxed_in": "r²SCAN+rVV10", "starting_structure": "a calculated one, made by putting other elements into a structure from the Materials Project or the Crystallography Open Database and relaxing it with the learned potential PET-OMat"}, "values": {"largest_longitudinal_e_C_per_m2": 0.27, "largest_longitudinal_d_pC_per_N": 5.8, "largest_shear_d_pC_per_N": 10.7, "size_of_hydrostatic_d_pC_per_N": 0.0, "largest_longitudinal_g_mV_m_per_N": 79.7, "largest_thickness_coupling_k2_percent": 1.2, "largest_shear_thickness_coupling_k2_percent": 3.3, "largest_clamped_film_e31f_C_per_m2": 0.26, "largest_harvesting_figure_GPa": 1.0, "e_C_per_m2": {"e15": -0.23, "e31": -0.25}, "d_pC_per_N": {"d15": -9.8, "d31": -5.4}, "elastic_constants_GPa": {"C11": 79.0, "C12": 32.6, "C13": 46.4, "C33": 62.3, "C44": 23.1, "C66": 9.0}}, "ground_state": {"method": "r²SCAN+rVV10", "program": "dft", "energy_above_hull_meV_per_atom": 14, "magnetic_order": "none"}, "notes_on_the_results": {"notes": ["The longitudinal e is largest in size along (x, y, z) = (0.82, 0.00, 0.58), at −0.27 C/m². Of that, +0.61 comes from the electrons with the atoms held, and −0.88 from the atoms' shifts.", "A plate's most nearly longitudinal thickness vibration has a coupling k² of up to 1.2%, with the plate's normal along (x, y, z) = (0.81, 0.00, 0.58). Along it, the static permittivity with the cell held is 8.0, and the stiffness against stretching is 83 GPa. A shear thickness vibration's k² is up to 3.3%, with the normal along (x, y, z) = (0.50, 0.50, 0.71).", "In a film that its substrate holds in the plane, the transverse coefficient e₃₁,f, which is the charge on its faces for a stretch in the plane, is up to 0.26 C/m² in size, with the film's normal along (x, y, z) = (0.81, 0.00, 0.58). The harvesting figure e₃₁,f²/ε is up to 1.0 GPa, with the normal along (x, y, z) = (0.81, 0.00, 0.58), where the film's relative permittivity is 8.1.", "In size, the largest longitudinal d is 5.8 pC/N, along (x, y, z) = (0.82, 0.00, 0.58). The largest voltage coefficient g of a plate with electrodes on its faces, which is d over the free crystal's permittivity, both along its normal, is 79.7 mV m/N, along (x, y, z) = (0.81, 0.00, 0.58). The largest shear coefficient of any cut is 10.7 pC/N in size, with the field along c, and the shear in the plane normal to the field. The crystal isn't polar, so an equal pressure on all sides gives no polarisation."]}, "run_times": {"this_property": ["r²SCAN+rVV10 finite-difference Γ-point phonons with their ground state (4 atoms, 150 k-points): 59 s on 4 vCPUs (AMD EPYC).", "r²SCAN DFPT permittivity and Born charges with their ground state (4 atoms, 150 k-points, 600-point k-mesh for the field's response in a reduced basis): 76 s on 4 vCPUs (AMD EPYC).", "r²SCAN+rVV10 single point with Berry-phase polarisation, 5 runs (4 atoms, 180 k-points): 8 to 15 s each on 4 vCPUs (AMD EPYC), summing to 56 s.", "Together these used 13 vCPU-minutes."]}}